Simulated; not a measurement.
{"formula": "Rb2NaTiOF5", "space_group": "I4mm", "property": "refractive index and optical absorption", "method": {"name": "r²SCAN by independent particles, moved to HSE06's gap, without excitons, local fields, phonons or spin–orbit coupling", "program": "dft", "known_error": "In our tests on 54 crystals with direct gaps over 1.2 eV, it missed the refractive index measured below the gap by 3% on average, while Abbe numbers were about a quarter too high, and absorption near the edge was often only half the measured."}, "notes": ["The onsets share the error of HSE06's gap. In our tests on 35 oxides of early transition metals to which it gave over 4 eV, HSE06's gap was always wider than the measured one, mostly an edge of absorption, by 1.0 eV on average.", "The remaining notes are on the crystal's structure and ground state.", "In a wide-gap oxide of Ti, V, Nb, Ta, Mo or W, the gap in r²SCAN is typically 0 to 15% below the measured edge of absorption, by our tests."], "caution": "Some of these results are doubtful; see the notes after them.", "values": {"refractive_index_at_long_wavelengths": 1.55, "electronic_permittivity": 2.4, "refractive_index_at_589_nm": 1.56, "refractive_index_at_589_nm_by_polarisation": {"across c": 1.52, "along c": 1.65}, "birefringence_at_long_wavelengths": 0.124, "birefringence_at_589_nm": 0.136, "abbe_number": 57, "onset_of_direct_absorption_at_1_per_μm_eV": 6.18, "onset_above_band_gap_eV": 0.11, "onset_of_direct_absorption_at_10_per_μm_eV": 6.96, "direct_absorption_at_589_nm_per_μm": 0, "efficiency_of_an_ideal_solar_cell_0.5_μm_thick_by_direct_absorption_percent": 0.0}, "structure": {"cell": {"a": 5.98, "c": 8.484}, "sites": [["Rb", "4b", 0, 0.5, 0], ["Na", "2a", 0, 0, 0.247], ["Ti", "2a", 0, 0, 0.7659], ["O", "2a", 0, 0, 0.9657], ["F", "2a", 0, 0, 0.5166], ["F", "8c", 0.2284, 0.2284, 0.7417]], "relaxed_in": "r²SCAN", "starting_structure": "a calculated one from the Open Quantum Materials Database"}, "ground_state": {"method": "r²SCAN", "program": "dft", "energy_above_hull_meV_per_atom": 0, "magnetic_order": "none"}, "notes_on_the_results": {"notes": ["Every transition is moved up by 1.52 eV, which makes the least direct gap 6.07 eV, as in HSE06. That is also its band gap.", "The transition across r²SCAN's least direct gap, at Γ, is weak: its Kane energy 2|p|²/m is 0.02 eV, as a mean over polarisations (0.03 across c and 0.00 along c). That is summed over the 2 transitions within about 0.03 eV of the lowest. The first transition at that point whose mean Kane energy is 1 eV or more lies 0.89 eV higher.", "Some polarisation reaches 1 per μm at 6.15 eV, but from 6.28 to 6.91 eV none does, and only at 7.01 eV do they all. By axis, it is first reached at 6.15 eV across c and 6.92 eV along c. In between, the strongest absorption falls back to 0.00 per μm, at 6.81 eV.", "Up to 13 eV, the mean ε₂, smoothed by 0.1 eV, has 7 peaks, of which the lowest in energy and the most prominent are 4.3 at 7.1 eV, 2.4 at 8.1 eV, 2.7 at 9.9 eV and 2.2 at 11.1 eV.", "A weaker band lies below the main absorption, and the onset at 1 per μm may be either's."]}, "run_times": {"this_property": ["HSE06 single point with band energies (10 atoms, 75 k-points, bands at 4 k-points): 15 s on 16 vCPUs (Intel Xeon).", "r²SCAN single point with independent-particle optics (10 atoms, 5×5×5 k-mesh, 78 bands, k·p interpolation between the k-points): 18 s on 4 vCPUs (AMD EPYC).", "r²SCAN single point with independent-particle optics (10 atoms, 5×5×5 k-mesh, 1 k-point for the optics, 26 empty bands): 9 s on 4 vCPUs (AMD EPYC).", "Together these used 5.8 vCPU-minutes."]}}